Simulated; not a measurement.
{"formula": "C15H12N2O", "space_group": "P2_1", "property": "Bader charges", "method": {"name": "r²SCAN+rVV10, with Bader's analysis of the density", "program": "our DFT code", "known_error": "In our tests on over 100 crystals, our DFT code's and VASP's mean charges of an element differed by 0.01 e in the median, and by about 0.3 e at most, in perchlorates, where our DFT code's match a calculation with all the electrons."}, "notes": ["Sites are numbered by element in the order of the structure's list, and are given only where an element's atoms differ by 0.05 e or more.", "A Bader charge is not an oxidation state: in a salt it's usually smaller, and in an alloy it also counts how the atoms share the space.", "Our own script averages the atoms' charges, and gives any maximum of the density on a bond between two like atoms of a non-metal or metalloid to those atoms.", "The remaining notes are on the crystal's structure and ground state.", "In a crystal of molecules, the gap in r²SCAN+rVV10 was typically 35 to 45% narrower than by G₀W₀ in our tests."], "structure": {"cell": {"a": 4.99, "b": 11.004, "c": 10.233, "beta": 97.59}, "sites": [["C", "2a", 0.0074, 0, 0.4851], ["C", "2a", 0.0243, 0.8365, 0.8967], ["C", "2a", 0.0332, 0.1764, 0.331], ["C", "2a", 0.0581, 0.915, 1.0037], ["C", "2a", 0.1091, 0.405, 0.8985], ["C", "2a", 0.1763, 0.2468, 0.1122], ["C", "2a", 0.2238, 0.1645, 0.2272], ["C", "2a", 0.2652, 0.6273, 0.249], ["C", "2a", 0.2733, 0.7197, 0.344], ["C", "2a", 0.3078, 0.3154, 0.9058], ["C", "2a", 0.341, 0.2364, 0.012], ["C", "2a", 0.3384, 0.1298, 0.5383], ["C", "2a", 0.3443, 0.0352, 0.6319], ["C", "2a", 0.4555, 0.5347, 0.2591], ["C", "2a", 0.4728, 0.7233, 0.4523], ["H", "2a", 0.0144, 0.2721, 0.3593], ["H", "2a", 0.0844, 0.4665, 0.8152], ["H", "2a", 0.1047, 0.6283, 0.1664], ["H", "2a", 0.1704, 0.648, 0.7111], ["H", "2a", 0.1492, 0.8477, 0.8188], ["H", "2a", 0.1738, 0.4627, 0.5704], ["H", "2a", 0.1193, 0.7897, 0.333], ["H", "2a", 0.2146, 0.9838, 0.0109], ["H", "2a", 0.4365, 0.3077, 0.8288], ["H", "2a", 0.4463, 0.4633, 0.1856], ["H", "2a", 0.4962, 0.1669, 0.0196], ["H", "2a", 0.4751, 0.7944, 0.5258], ["O", "2a", 0.4072, 0.0901, 0.2397], ["N", "2a", 0.1194, 0.1047, 0.446], ["N", "2a", 0.1344, 0.9549, 0.5949]], "relaxed_in": "r²SCAN+rVV10", "starting_structure": "a measured one from the Crystallography Open Database"}, "values": {"mean_charges_e": {"C": 0.19, "H": 0.08, "O": -1.2, "N": -1.3}, "charges_of_unlike_sites_e": {"C1": 1.09, "C2": -0.04, "C3": 0.3, "C4": -0.02, "C5": -0.04, "C6": -0.05, "C7": 1.0, "C8": -0.03, "C9": -0.03, "C10": -0.02, "C11": -0.05, "C12": 0.37, "C13": 0.43, "C14": -0.03, "C15": -0.02, "H1": 0.14, "H2": 0.05, "H3": 0.05, "H4": 0.12, "H5": 0.08, "H6": 0.11, "H7": 0.04, "H8": 0.07, "H9": 0.09, "H10": 0.05, "H11": 0.08, "H12": 0.07, "N1": -1.35, "N2": -1.26}, "mean_basin_volumes_Å3": {"C": 10.3, "H": 6.4, "O": 18.4, "N": 13.3}}, "ground_state": {"method": "r²SCAN+rVV10", "program": "our DFT code", "energy_above_hull_meV_per_atom": 196, "magnetic_order": "none"}, "run_times": {"this_property": ["Our DFT code, r²SCAN+rVV10 single point with Bader charges (60 atoms, 72 k-points): 79 s on 16 vCPUs (Intel Xeon)."]}}